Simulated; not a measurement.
{"formula": "TlAgInBr5", "space_group": "C2/c", "property": "Bader charges", "method": {"name": "r²SCAN+rVV10, with Bader's analysis of the density", "program": "our DFT code", "known_error": "In our tests on over 100 crystals, our DFT code's and VASP's mean charges of an element differed by 0.01 e in the median, and by about 0.3 e at most, in perchlorates, where our DFT code's match a calculation with all the electrons."}, "notes": ["A Bader charge is not an oxidation state: in a salt it's usually smaller, and in an alloy it also counts how the atoms share the space.", "Our own script averages the atoms' charges, and gives any maximum of the density on a bond between two like atoms of a non-metal or metalloid to those atoms.", "The values leave out spin–orbit coupling.", "The remaining notes are on the crystal's structure and ground state.", "r²SCAN+rVV10 puts Cu's and Ag's filled d levels too high, so such a compound's gap is typically 1 to 2 eV too narrow, and can close."], "structure": {"cell": {"a": 9.637, "b": 12.671, "c": 9.349, "beta": 110.89}, "sites": [["Tl", "4e", 0, 0.3301, 0.25], ["Ag", "4a", 0, 0, 0], ["In", "4e", 0, 0.665, 0.25], ["Br", "4e", 0, 0.0845, 0.25], ["Br", "8f", 0.1332, 0.2182, 0.6211], ["Br", "8f", 0.1787, 0.4417, 0.9653]], "relaxed_in": "r²SCAN+rVV10", "starting_structure": "a calculated one from the Alexandria database"}, "values": {"mean_charges_e": {"Tl": 0.72, "Ag": 0.51, "In": 1.44, "Br": -0.54}, "mean_basin_volumes_Å3": {"Tl": 32.7, "Ag": 21.9, "In": 19.4, "Br": 38.4}}, "ground_state": {"method": "r²SCAN+rVV10", "program": "our DFT code", "energy_above_hull_meV_per_atom": 51, "magnetic_order": "none"}, "run_times": {"this_property": ["Our DFT code, r²SCAN+rVV10 single point with Bader charges (16 atoms, 84 k-points): 21 s on 16 vCPUs (Intel Xeon)."]}}